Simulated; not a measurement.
{"material": "amorphous Ge₄₀Sb₈Te₅₂", "family": "selector and phase-change alloys", "design": {"base": "Te", "second": "Ge", "second_percent": 40, "third": "Sb", "third_percent": 8, "fourth": null, "fourth_percent": 0}, "nominal_atomic_percent": {"Ge": 40.0, "Sb": 8.0, "Te": 52.0}, "method": "One cell of this glass, which learned potentials quenched from the melt and DFT then relaxed. One cell's values scatter about the glass's. The melts were cooled under a load, which was chosen to bring six trial glasses near their measured densities. So fast a quench leaves more disorder than a real glass has, and the composition may really crystallise or unmix. The cells were relaxed in r²SCAN+rVV10 at one k-point, without spin, first by VASP and then more tightly by our DFT code, which moved this cell's atoms by up to 0.31 Å. The density, the neighbours, the spectrum and HSE06's levels are our DFT code's, of the cells as it left them. The moduli, the formation energy and any dielectric constant are VASP's, of the cells as VASP had left them. A cell counts as relaxed if no force is over 0.15 eV/Å. A learned potential proposes how the ions follow a strain or a field, and directions in which it slides are pinned. That can leave one cell's modulus a fifth too high. The moduli are Voigt's averages, an upper bound. Neighbours are counted within 0.4 Å of the sum of their covalent radii but not across four-membered rings, and their means are over the atoms. The mean bond length averages each kind of bond's median. The formation energy is from the elements' crystals and molecules, whose runs had their own cutoff and k-meshes, with no correction. The electrons' responses are plain r²SCAN's. The spectrum is our DFT code's, of independent electrons on a 2×2×2 mesh, with the empty bands raised by HSE06's shift. Tauc's line is fitted where α is 100,000 to 400,000 per cm. The index is at 1550 nm, from that spectrum alone. The index leaves out the defects' absorption, below the Tauc gap or under 0.25 eV in r²SCAN. A nearly gapless cell's index can be a fifth from the others'. In plain r²SCAN this cell's gap is 0.39 eV at Γ, but 0.19 eV on the spectrum's mesh, so a gap at Γ overstates its band gap.", "check_against_measurements": {"summary": "Against measurements on chalcogenide films and glasses, this method's mean error, and its root-mean-square error in a change, were: density 3% low and 4% (32 cases, and 1 with no value); Young's modulus 14% low and 20% (32 cases); index 7% high and 11% (18 cases); dielectric constant κ 4% high and 24% (8 cases, and 2 with no value); Tauc gap 22% low and 29% (27 cases). Over amorphous materials of all sorts, they were 1% high and 2% for 50 bond lengths, and 1% high and 13% for 53 coordination numbers. Between like materials the Tauc gap did no better than predicting no change. There were too few cases to judge dielectric constant κ. No formation energy or thermal conductivity was compared. The check didn't have our DFT code's relaxation, spectra and levels, so the errors with those are untested.", "properties": {"density": {"bar": "met", "least_change_taken_as_resolved": "10%"}, "Young's modulus": {"bar": "missed, with an error in a change of 20%, against a bar of 13% and 44% for predicting no change", "least_change_taken_as_resolved": "22%"}, "refractive index": {"bar": "missed, with an error in a change of 11%, against a bar of 3.5% and 22% for predicting no change", "least_change_taken_as_resolved": "13%"}, "mean bond length": {"bar": "missed, with an error in a change of 2.7% among films, against a bar of 2% and 22% for predicting no change", "least_change_taken_as_resolved": "4%"}, "mean coordination number": {"bar": "missed, with an error in a change of 13% (15% among films), against a bar of 10% and 69% for predicting no change", "least_change_taken_as_resolved": "17%"}}, "failed": {"Tauc gap, between like materials": "an error in a change of 29%, against a bar of 9% and 24% for predicting no change"}}, "atoms_in_the_cell": {"Ge": 40, "Sb": 8, "Te": 52}, "density_g_per_cm3": 5.648, "youngs_modulus_gpa": null, "mean_coordination": 2.92, "mean_bond_length_angstrom": 2.732, "formation_energy_ev_per_atom": 0.051, "refractive_index": 4.915, "tauc_gap_ev": 0.524, "bulk_modulus_gpa": null, "shear_modulus_gpa": null, "hse06_gap_between_levels_at_gamma_ev": 0.593, "failures": ["It gave no response to a field. As VASP had left it, its gap in r²SCAN is under 0.25 eV on the spectrum's finer mesh, which is too narrow for a finite field, and its response is left out."], "structure_from_the_learned_potential": {"cubic_cell_side_angstrom": 14.553, "positions_angstrom": {"Ge": [[11.828, 6.241, 3.337], [7.581, 0.957, 0.837], [11.887, 6.019, 12.825], [2.267, 11.882, 12.091], [5.027, 0.585, 9.649], [11.133, 2.551, 7.242], [11.883, 2.07, 14.033], [6.573, 12.259, 2.222], [2.809, 9.485, 12.75], [3.227, 13.572, 1.42], [10.875, 12.134, 14.442], [13.362, 0.944, 12.272], [9.542, 9.48, 2.678], [14.379, 9.501, 10.791], [2.788, 3.739, 9.26], [8.301, 7.074, 6.639], [14.437, 1.307, 5.936], [3.341, 1.587, 4.282], [2.315, 11.256, 8.636], [12.035, 10.182, 5.925], [2.184, 7.329, 3.596], [2.443, 1.325, 12.616], [4.426, 8.434, 1.03], [1.661, 4.611, 7.094], [8.951, 3.435, 8.251], [4.627, 4.812, 10.846], [10.69, 2.599, 3.253], [8.224, 6.612, 10.326], [8.067, 9.376, 7.857], [0.854, 8.112, 7.26], [12.888, 14.142, 4.684], [8.64, 1.511, 4.285], [6.456, 0.776, 5.35], [1.998, 13.699, 13.719], [5.802, 5.167, 0.445], [5.349, 3.053, 5.266], [10.857, 10.803, 10.086], [9.888, 13.59, 12.535], [12.129, 4.463, 0.206], [10.667, 8.123, 13.545]], "Sb": [[4.561, 2.359, 13.872], [7.937, 8.3, 13.614], [13.686, 10.633, 2.138], [6.069, 8.721, 4.875], [14.489, 4.403, 10.589], [1.378, 11.862, 5.572], [8.744, 13.898, 8.854], [1.738, 5.854, 0.052]], "Te": [[3.748, 9.607, 3.466], [8.514, 10.925, 0.198], [10.004, 5.969, 8.474], [5.521, 9.83, 7.42], [10.274, 7.89, 5.01], [9.285, 1.61, 13.357], [4.982, 10.492, 13.934], [6.281, 13.652, 7.391], [11.521, 14.164, 10.613], [2.209, 0.028, 6.368], [10.48, 0.265, 6.099], [0.675, 12.967, 3.01], [10.019, 4.752, 1.796], [13.496, 1.917, 8.345], [2.2, 8.644, 9.545], [11.905, 8.138, 1.299], [1.512, 8.785, 0.555], [6.14, 2.709, 11.461], [13.501, 12.542, 6.839], [8.437, 9.268, 10.517], [11.673, 4.042, 11.069], [12.099, 3.793, 5.117], [4.962, 13.65, 4.003], [1.175, 3.378, 4.799], [0.691, 3.116, 13.263], [12.257, 1.017, 1.877], [5.927, 6.356, 9.157], [8.854, 13.817, 2.3], [12.008, 10.263, 12.754], [6.755, 2.822, 2.422], [3.055, 6.728, 6.192], [13.98, 13.532, 14.041], [7.698, 12.863, 11.271], [8.48, 5.377, 12.563], [14.393, 6.776, 12.201], [13.995, 5.838, 7.827], [7.713, 10.936, 4.301], [4.935, 2.821, 7.942], [8.199, 3.936, 5.723], [2.416, 1.54, 1.772], [14.277, 9.094, 4.519], [4.343, 6.472, 12.946], [7.175, 7.367, 1.652], [12.512, 9.036, 8.874], [0.375, 12.249, 10.279], [3.665, 5.301, 2.258], [11.292, 11.538, 3.503], [14.118, 4.846, 1.843], [5.544, 14.257, 14.21], [2.262, 1.159, 10.005], [9.652, 11.51, 7.461], [4.248, 12.049, 10.354]]}}, "structure_relaxed_by_dft": {"cubic_cell_side_angstrom": 14.568, "positions_angstrom": {"Ge": [[11.763, 6.359, 3.205], [7.677, 0.967, 0.881], [11.825, 6.144, 12.766], [2.199, 11.868, 12.171], [5.064, 0.48, 9.708], [11.242, 2.61, 7.211], [11.872, 2.111, 14.02], [6.734, 12.278, 2.051], [2.573, 9.388, 12.797], [3.114, 13.442, 1.485], [11.023, 12.211, 14.275], [13.323, 0.979, 12.226], [9.436, 9.428, 2.694], [14.545, 9.544, 10.71], [3.038, 3.632, 9.222], [8.272, 7.0, 6.735], [14.4, 1.343, 5.739], [3.5, 1.323, 4.342], [2.44, 11.448, 8.621], [11.992, 10.135, 5.907], [2.23, 7.076, 3.938], [2.45, 1.275, 12.731], [4.195, 8.345, 1.263], [1.735, 4.587, 7.219], [9.065, 3.419, 8.302], [4.722, 4.796, 10.835], [10.713, 2.687, 3.233], [8.375, 6.627, 10.415], [8.181, 9.35, 7.932], [1.205, 8.107, 7.132], [12.769, 14.078, 4.612], [8.688, 1.63, 4.328], [6.478, 0.745, 5.316], [1.9, 13.665, 13.794], [5.736, 5.167, 0.392], [5.308, 3.078, 5.223], [11.079, 10.85, 10.01], [9.906, 13.71, 12.477], [12.079, 4.541, 0.122], [10.438, 8.304, 13.266]], "Sb": [[4.565, 2.325, 14.025], [7.198, 8.686, 13.606], [13.466, 10.645, 2.031], [6.076, 8.712, 4.952], [0.052, 4.366, 10.793], [1.249, 11.692, 5.486], [8.705, 13.954, 8.807], [1.58, 5.855, 0.137]], "Te": [[3.627, 9.494, 3.695], [8.57, 10.929, 0.183], [10.088, 5.988, 8.49], [5.577, 9.828, 7.492], [10.209, 7.846, 4.992], [9.276, 1.68, 13.361], [4.791, 10.432, 14.073], [6.283, 13.591, 7.326], [11.49, 14.37, 10.543], [2.112, 14.538, 6.263], [10.498, 0.319, 6.104], [0.566, 12.882, 2.965], [9.969, 4.794, 1.756], [13.622, 1.971, 8.195], [2.357, 8.812, 9.437], [11.715, 8.15, 1.123], [1.399, 8.806, 0.693], [6.072, 2.642, 11.53], [13.439, 12.527, 6.777], [8.714, 9.299, 10.57], [11.809, 4.065, 11.054], [12.154, 3.87, 5.082], [4.977, 13.572, 3.987], [1.329, 3.448, 4.917], [0.692, 3.094, 13.431], [12.299, 1.105, 1.869], [6.028, 6.527, 9.287], [8.974, 13.826, 2.316], [12.159, 10.327, 12.648], [6.775, 2.857, 2.405], [3.417, 6.482, 6.404], [13.87, 13.594, 14.033], [7.678, 12.999, 11.248], [8.646, 5.394, 12.61], [14.468, 6.799, 12.225], [14.24, 6.005, 7.982], [7.622, 10.961, 4.287], [5.188, 2.8, 7.964], [8.188, 3.953, 5.78], [2.348, 1.406, 1.92], [14.211, 9.128, 4.35], [4.192, 6.368, 12.915], [7.056, 7.4, 1.533], [12.683, 9.024, 8.792], [0.403, 12.312, 10.268], [3.632, 5.258, 2.289], [11.15, 11.499, 3.528], [14.049, 4.827, 1.881], [5.662, 14.258, 14.311], [2.322, 1.148, 10.085], [9.639, 11.501, 7.408], [4.261, 12.121, 10.522]]}}, "structure_as_vasp_had_left_it": {"cubic_cell_side_angstrom": 14.579, "positions_angstrom": {"Ge": [[11.808, 6.338, 3.267], [7.676, 0.962, 0.882], [11.926, 6.128, 12.831], [2.215, 11.871, 12.174], [5.014, 0.47, 9.653], [11.221, 2.591, 7.234], [11.903, 2.093, 14.052], [6.733, 12.288, 2.08], [2.645, 9.394, 12.794], [3.165, 13.458, 1.471], [10.981, 12.277, 14.354], [13.354, 0.955, 12.258], [9.469, 9.426, 2.714], [14.46, 9.555, 10.784], [3.003, 3.635, 9.199], [8.242, 6.973, 6.708], [14.382, 1.37, 5.726], [3.497, 1.327, 4.338], [2.338, 11.457, 8.635], [12.013, 10.151, 5.951], [2.218, 7.183, 3.822], [2.454, 1.282, 12.729], [4.331, 8.382, 1.17], [1.725, 4.639, 7.196], [9.029, 3.42, 8.306], [4.714, 4.761, 10.798], [10.741, 2.677, 3.242], [8.324, 6.644, 10.389], [8.118, 9.36, 7.91], [1.071, 8.138, 7.165], [12.79, 14.04, 4.606], [8.705, 1.619, 4.315], [6.481, 0.779, 5.302], [1.931, 13.676, 13.801], [5.769, 5.138, 0.376], [5.288, 3.107, 5.186], [10.998, 10.875, 10.04], [9.871, 13.755, 12.515], [12.155, 4.517, 0.169], [10.506, 8.249, 13.357]], "Sb": [[4.611, 2.312, 13.984], [7.488, 8.561, 13.624], [13.556, 10.658, 2.058], [6.05, 8.741, 4.954], [0.027, 4.345, 10.771], [1.307, 11.728, 5.545], [8.727, 13.997, 8.814], [1.645, 5.843, 0.149]], "Te": [[3.677, 9.566, 3.585], [8.58, 10.951, 0.224], [10.061, 5.996, 8.491], [5.519, 9.887, 7.477], [10.228, 7.851, 5.019], [9.281, 1.735, 13.408], [4.919, 10.403, 13.948], [6.323, 13.625, 7.301], [11.482, 14.388, 10.581], [2.104, 14.579, 6.282], [10.497, 0.298, 6.101], [0.598, 12.901, 2.999], [10.018, 4.801, 1.769], [13.612, 1.954, 8.208], [2.257, 8.828, 9.464], [11.774, 8.158, 1.192], [1.475, 8.804, 0.691], [6.078, 2.583, 11.467], [13.476, 12.531, 6.813], [8.617, 9.322, 10.56], [11.786, 4.088, 11.091], [12.171, 3.847, 5.114], [4.974, 13.585, 4.004], [1.336, 3.468, 4.911], [0.704, 3.107, 13.444], [12.339, 1.089, 1.895], [5.996, 6.497, 9.223], [8.978, 13.846, 2.346], [12.09, 10.362, 12.715], [6.796, 2.872, 2.392], [3.327, 6.592, 6.364], [13.913, 13.578, 14.057], [7.652, 13.049, 11.251], [8.566, 5.394, 12.582], [14.499, 6.799, 12.221], [14.189, 5.969, 7.989], [7.653, 10.962, 4.304], [5.144, 2.792, 7.924], [8.19, 3.963, 5.771], [2.359, 1.406, 1.911], [14.261, 9.135, 4.399], [4.185, 6.317, 12.893], [7.126, 7.361, 1.574], [12.599, 9.018, 8.867], [0.351, 12.327, 10.319], [3.676, 5.256, 2.285], [11.205, 11.504, 3.538], [14.112, 4.835, 1.931], [5.668, 14.223, 14.322], [2.274, 1.151, 10.084], [9.635, 11.51, 7.437], [4.229, 12.144, 10.462]]}}, "electronic_dielectric_constant": null, "notes_on_the_results": {"why_null": "Values of youngs_modulus_gpa, bulk_modulus_gpa and shear_modulus_gpa that aren't known to be sound are left out."}, "run_times": ["melt and quench on a learned NEP in LAMMPS, and an anneal on PET-MAD-S 1.6, 6 runs (100 atoms): 736 to 927 s each on 4 vCPUs (AMD EPYC, Intel Xeon).", "r²SCAN+rVV10 relaxation in our DFT code, 6 runs (100 atoms): 82 to 275 s each on 8 vCPUs (AMD EPYC).", "r²SCAN optical spectrum and HSE06 levels in our DFT code, 6 runs (100 atoms): 103 to 269 s each on 16 vCPUs (AMD EPYC, Intel Xeon)."]}